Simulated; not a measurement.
{"formula": "Mn3NiIr12", "space_group": "P4/mmm", "property": "relaxed structure and formation energy", "method": {"name": "r²SCAN", "program": "our DFT code", "known_error": "On magnetic metals in our tests, it missed measured formation enthalpies by 0.08 eV per atom and volumes by 2% on average. Its competing phases and elements may have used any of our builds. Put on one zero, their energies agreed within 0.13 meV per atom in nine of ten, but about one magnetic run in fifty ended in another state."}, "notes": ["A learned potential took the relaxation's first steps, and DFT finished it. No distortion of lower symmetry was looked for, except any that an order of spins or orbitals brings, so the crystal may be unstable against one.", "The values with spin–orbit coupling rest on a further run, with no atom moved and the spins started along c. All the others leave it out. In our tests on six compounds, our DFT code and VASP differed by 0.01 eV per atom on average in the coupling's effect on the formation energy.", "The hull is built from a list of measured and predicted phases of these elements, in the same method. Most of those were relaxed by a learned potential and then loosely by DFT, which in a few left the potential's cell as it was.", "In our tests the cohesive energies of 22 transition metals missed by 0.4 eV per atom on average, and a compound carries its elements' errors in proportion.", "The states at the Fermi level are averaged over about 0.1 eV.", "A label such as Mn1 counts that element's sites, in the structure's order.", "The formation energy is relative to antiferromagnetic δ-Mn (lower in r²SCAN than its usual form), ferromagnetic fcc Ni and fcc Ir.", "Our list of phases has no other structure of this formula, so none was compared.", "r²SCAN can give a metal moments that are too large, or that the real one lacks, and can choose the wrong order."], "values": {"formation_energy_eV_per_atom": -0.154, "energy_above_hull_meV_per_atom": 43, "cohesive_energy_eV_per_atom": 6.39, "band_gap_eV": 0.0, "states_at_fermi_level_per_eV_per_atom": 0.9, "unenhanced_sommerfeld_coefficient_mJ_per_K2_per_mol_of_atoms": 2.13, "density_g_per_cm3": 19.0, "volume_Å3_per_atom": 13.82, "magnetic_order": "ferrimagnetic", "kind_of_order_is_decided_in_this_method": true, "net_moment_μB_per_formula_unit": 0.17, "formation_energy_with_spin_orbit_eV_per_atom": -0.164, "band_gap_with_spin_orbit_eV": 0.0, "states_at_fermi_level_with_spin_orbit_per_eV_per_atom": 0.89, "dimensions_of_bonding": 3, "is_polar": false, "nearest_neighbours_Å": {"Ir–Ir": 2.68, "Mn–Ir": 2.68, "Ni–Ir": 2.68}, "neighbours": {"Mn1 and Mn2": "12 Ir at 2.68 to 2.72 Å [cuboctahedron]", "Ni": "12 Ir (8 at 2.68 and 4 at 2.69 Å) [cuboctahedron]", "Ir1, Ir3 and Ir4": "4 Mn at 2.69 to 2.72 Å and 8 Ir at 2.69 to 2.70 Å [cuboctahedron]", "Ir2": "8 Ir at 2.68 Å and 4 Ni at 2.69 Å [cuboctahedron]", "Ir5": "2 Ni at 2.68 Å, 8 Ir (2 at 2.68, 4 at 2.69 and 2 at 2.70 Å) and 2 Mn at 2.68 Å [cuboctahedron]"}, "shortest_distances_of_other_pairs_Å": {"Mn–Ni": 3.77, "Mn–Mn": 3.81, "Ni–Ni": 3.81}, "lowest_mixture_of_other_formulas": [{"formula": "MnIr7", "space_group": "Fm-3m", "share_of_atoms": 0.667, "formation_energy_eV_per_atom": -0.144, "structure_is_from": "Alexandria"}, {"formula": "MnIr", "space_group": "P4/mmm", "share_of_atoms": 0.208, "formation_energy_eV_per_atom": -0.471, "structure_is_by_analogy": true}, {"formula": "NiIr", "space_group": "I4_1/amd", "share_of_atoms": 0.125, "formation_energy_eV_per_atom": -0.021, "structure_is_from": "Alexandria"}], "energy_above_that_mixture_meV_per_atom": 43}, "structure": {"cell": {"a": 3.808, "c": 15.252}, "sites": [["Mn", "1a", 0, 0, 0], ["Mn", "2g", 0, 0, 0.2529], ["Ni", "1b", 0, 0, 0.5], ["Ir", "1c", 0.5, 0.5, 0], ["Ir", "1d", 0.5, 0.5, 0.5], ["Ir", "2h", 0.5, 0.5, 0.2506], ["Ir", "4i", 0, 0.5, 0.1259], ["Ir", "4i", 0, 0.5, 0.3765]], "relaxed_in": "r²SCAN", "before_relaxation": {"source": "a calculated one from the Alexandria database", "space_group": "P4/mmm", "cell": {"a": 3.816, "c": 15.283}, "sites": [["Mn", "1a", 0, 0, 0], ["Mn", "2g", 0, 0, 0.2527], ["Ni", "1b", 0, 0, 0.5], ["Ir", "1c", 0.5, 0.5, 0], ["Ir", "1d", 0.5, 0.5, 0.5], ["Ir", "2h", 0.5, 0.5, 0.2499], ["Ir", "4i", 0, 0.5, 0.1252], ["Ir", "4i", 0, 0.5, 0.3736]]}}, "run_times": {"relaxation_and_ground_state": ["The learned potential PET-OMat, first guess at the structure, which DFT may not use (16 atoms): 12 s on 4 vCPUs (AMD EPYC).", "Our DFT code, r²SCAN single point, 2 runs (16 atoms, spin-polarised): 5.3 min (200 k-points, light settings) and 13 min (36 k-points) on 4 vCPUs (Intel Xeon).", "Our DFT code, r²SCAN single point (32 atoms, 128 k-points, spin-polarised, light settings): 11 min on 32 vCPUs (Intel Xeon).", "Our DFT code, r²SCAN relaxation, 2 runs (16 atoms, 196 k-points, spin-polarised): 14 s (5 steps) and 25 s (4 steps) on 16 vCPUs.", "Our DFT code, r²SCAN single point, 3 runs (16 atoms, 200 k-points, spin-polarised, light settings): 47 to 71 s each on 4 vCPUs (Intel Xeon), summing to 2.8 min.", "Our DFT code, r²SCAN single point, 12 runs (spin-polarised): from 11 s (16 atoms, 256 k-points, light settings) to 87 s (32 atoms, 128 k-points, light settings) on 16 vCPUs, summing to 7.8 min.", "Our DFT code, r²SCAN single point, with its SCF unconverged (32 atoms, 128 k-points, spin-polarised, light settings): 4.0 min on 16 vCPUs (AMD EPYC).", "Our DFT code, r²SCAN single point with band energies (16 atoms, 972 k-points, bands at 111 k-points, spin-polarised): 1.9 min on 16 vCPUs (Intel Xeon).", "Our DFT code, r²SCAN single point with density of states (16 atoms, 98 k-points, 784-point k-mesh for the density of states, spin-polarised): 24 s on 16 vCPUs (Intel Xeon).", "Our DFT code, r²SCAN+SOC single point with density of states (16 atoms, 98 k-points, 784-point k-mesh for the density of states): 3.4 min on 16 vCPUs (Intel Xeon).", "Together these used 12 vCPU-hours."]}}